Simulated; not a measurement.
{"formula": "Zr2InC", "space_group": "P6_3/mmc", "property": "relaxed structure and formation energy", "method": {"name": "r²SCAN", "program": "dft", "known_error": "On alloys and other crystals with few anions or none in our tests, it missed measured formation enthalpies by 0.05 eV per atom and volumes by 1.5% on average. Its competing phases and elements may have used one too. Put on one zero, their energies agreed within 0.13 meV per atom in nine of ten, but about one magnetic run in fifty ended in another state."}, "notes": ["A learned potential took the relaxation's first steps, and DFT finished it. No distortion of lower symmetry was looked for, except any that an order of spins or orbitals brings, so the crystal may be unstable against one.", "The hull is built from a list of measured and predicted phases of these elements, in the same method. Most of those were relaxed by a learned potential and then loosely by DFT, which in a few left the potential's cell as it was.", "In our tests the cohesive energies of 22 transition metals missed by 0.4 eV per atom on average, and a compound carries its elements' errors in proportion.", "The states at the Fermi level are averaged over about 0.1 eV.", "The formation energy is relative to ω-Zr (lower in r²SCAN than its usual form), tetragonal In and graphite.", "Our list of phases has no other structure of this formula, so none was compared."], "structure": {"cell": {"a": 3.363, "c": 15.029}, "sites": [["Zr", "4f", "1/3", "2/3", 0.5824], ["In", "2c", "1/3", "2/3", 0.25], ["C", "2a", 0, 0, 0]], "relaxed_in": "r²SCAN", "before_relaxation": {"source": "a calculated one from the Materials Project", "space_group": "P6_3/mmc", "cell": {"a": 3.363, "c": 15.034}, "sites": [["Zr", "4f", "1/3", "2/3", 0.5823], ["In", "2c", "1/3", "2/3", 0.25], ["C", "2a", 0, 0, 0]]}}, "values": {"formation_energy_eV_per_atom": -0.832, "energy_above_hull_meV_per_atom": 0, "cohesive_energy_eV_per_atom": 6.18, "band_gap_eV": 0.0, "states_at_fermi_level_per_eV_per_atom": 0.26, "unenhanced_sommerfeld_coefficient_mJ_per_K2_per_mol_of_atoms": 0.6, "density_g_per_cm3": 6.98, "volume_Å3_per_atom": 18.41, "magnetic_order": "none", "dimensions_of_bonding": 3, "is_polar": false, "nearest_neighbours_Å": {"Zr–C": 2.3, "Zr–In": 3.18}, "neighbours": {"Zr": "3 C at 2.30 Å, 9 Zr (3 at 3.15 and 6 at 3.36 Å) and 3 In at 3.18 Å", "In": "6 Zr at 3.18 Å and 6 In at 3.36 Å [anticuboctahedron]", "C": "6 Zr at 2.30 Å [CZr₆ octahedron, angles 86 to 94°]"}, "lowest_mixture_of_other_formulas": [{"formula": "Zr3InC2", "space_group": "P6_3/mmc", "share_of_atoms": 0.75, "formation_energy_eV_per_atom": -0.916, "structure_is_from": "Alexandria"}, {"formula": "ZrIn", "space_group": "P4/mmm", "share_of_atoms": 0.25, "formation_energy_eV_per_atom": -0.434, "structure_is_from": "the Materials Project"}], "energy_above_that_mixture_meV_per_atom": -36}, "measured": ["Measured: density 7.1 g/cm³.", "Measured: density 7.1 g/cm³ (theoretical density from lattice parameters)."], "notes_on_the_results": {"notes": ["Through its 3 C, Zr shares edges with 3 Zr, and corners with 9 Zr (Zr–C–Zr 94 to 180°). That count leaves out In.", "The relaxed crystal is itself among the listed phases, one from the Materials Project, and the Materials Project or the COD lists a sample in its space group.", "No lower state came from starting with parallel spins."]}, "run_times": {"relaxation_and_ground_state": ["r²SCAN single point, 5 runs (8 atoms): from 6 s (363 k-points, light settings) to 12 s (900 k-points) on 4 vCPUs (AMD EPYC), summing to 44 s.", "r²SCAN relaxation (8 atoms, 363 k-points, 5 steps): 11 s on 4 vCPUs (AMD EPYC).", "r²SCAN single point with band energies (8 atoms, 432 k-points, bands at 148 k-points): 16 s on 4 vCPUs (AMD EPYC).", "Together these used 4.7 vCPU-minutes."]}}